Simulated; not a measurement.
{"formula": "Co2Ge", "space_group": "Pnma", "property": "dilute substitutional solute", "of": {"solute": "B", "on_the_site_of": "Ge"}, "method": {"name": "r²SCAN supercell, relaxed in a fixed cell and corrected for its strain", "program": "dft", "known_error": "In pure non-magnetic metals, plain r²SCAN missed 22 measured heats of solution by 0.13 eV on average and up to 0.5, 32 changes of volume by 0.6 Å³ and up to 3.8, with transition metals' the worst, and 18 bindings with a vacancy by 0.07 eV and up to 0.2, and all three heats at saturation were 0.3 to 0.7 eV too high; no compound was checked; no magnet was checked in this functional."}, "notes": ["One atom of B took the place of one of Ge in a ferromagnetic supercell of 72 atoms that repeats every 9.5 Å, and the atoms were relaxed in the fixed cell.", "The remaining notes are on the crystal's structure and ground state.", "r²SCAN puts the magnetic metals Cr, Fe and Co too low in energy beside many of their compounds, so one that has been made can seem unstable, most of all where that element is among its competing phases.", "r²SCAN can give a metal moments that are too large, or that the real one lacks, and can choose the wrong order."], "structure": {"cell": {"a": 4.988, "b": 3.819, "c": 7.144}, "sites": [["Co", "4c", 0.0365, 0.25, 0.2236], ["Co", "4c", 0.1743, 0.25, 0.5624], ["Ge", "4c", 0.2033, 0.25, 0.8954]], "relaxed_in": "r²SCAN", "starting_structure": "a calculated one from the Materials Project"}, "values": {"replaces": "Ge", "heat_of_solution_from_its_element_eV": 0.32, "chemical_potential_of_the_replaced_atom_for_that_heat_from_its_element_eV": -0.21, "heat_of_solution_at_saturation_eV": 0.89, "change_of_volume_Å3_per_solute_atom": -4.7}, "ground_state": {"method": "r²SCAN", "program": "dft", "energy_above_hull_meV_per_atom": 81, "magnetic_order": "ferromagnetic"}, "notes_on_the_results": {"notes": ["Its heat of solution on Ge is 0.32 eV, counted from α-rhombohedral B (space group R-3m). By these energies the host lies above a mixture of other phases, and so can't grow in equilibrium. The conditions that those would set stand in for its growth, with a chemical potential, counted from the element at 0 K, of −0.21 eV for Ge. At saturation the heat on Ge is 0.89 eV, with chemical potentials, counted from the elements at 0 K, of −0.57 eV for B and −0.21 eV for Ge, in equilibrium with solid CoGe (structure by analogy) and solid CoB from the Materials Project. That heat depends on how stable solid CoGe really is, for which only a predicted structure was used. The higher the heat at saturation, the less dissolves there. The other elements' sites weren't calculated, and may be cheaper. The host lies 81 meV per atom above its competing phases of other formulas, and is taken as level with them for the chemical potentials, which is a convention: setting them by the host and some of those phases could move a heat by many times that much.", "Relaxing moves the nearest atoms: 10 Co by between 0.30 Å inwards and 0.09 Å outwards. The B ends 0.50 Å off the site, and as nearest neighbours has 10 Co at 2.02 to 3.12 Å and 1 Ge at 2.81 Å. By the cell's stress and the host's bulk modulus, each atom of B would shrink the crystal by 4.7 Å³, or 41% of a mean atom's volume. For the fixed cell's strain, 0.01 eV has been taken off its energy there. The B has next to no moment. It changes the crystal's net moment by +1.99 μB.", "No site between the atoms was calculated, and B usually prefers one in a metal. The cell was relaxed again after the B had been pushed 0.3 Å off its place, so that no symmetry could hold it. That gained no more than 0.02 eV. A lower form may still have been missed. Zero-point motion and the entropy of vibrations are left out."]}, "run_times": {"this_property": ["Choice of a supercell: 2 s on 16 vCPUs (AMD EPYC).", "r²SCAN single point (12 atoms, 1,080 k-points, spin-polarised): 2.2 min on 16 vCPUs (AMD EPYC).", "r²SCAN single point, 3 runs (spin-polarised): from 1.7 min (12 atoms, 1,080 k-points) to 20 min (72 atoms, 180 k-points) on 16 vCPUs (AMD EPYC), summing to 23 min.", "r²SCAN relaxation in a fixed cell, 3 runs (72 atoms, 24 k-points, spin-polarised): from 4.5 min (4 steps) to 12 min (9 steps) on 16 vCPUs (AMD EPYC), summing to 26 min.", "Together these used 14 vCPU-hours.", "Its runs, timed or not, include those on the perfect crystal, but not any shared ones behind its elements' energies and its competing phases."]}}